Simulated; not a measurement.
{"formula": "Na2Mo3Te3O16", "space_group": "C2", "property": "dielectric response", "method": {"name": "r²SCAN perturbation theory, at 0 K", "program": "dft"}, "notes": ["The indices and the reflectance, at normal incidence, hold well below the gap and above the vibrations, and the polarisability is by Clausius and Mossotti's relation. A single permittivity is a mean over directions, and the single index and the reflectance follow from the mean electronic permittivity. The principal indices are listed lowest first, and the birefringence is their spread.", "Tensors have x along a and y in the plane of a and b, and a Born tensor is that of the atom at its site's listed position, with a row for each direction of the field. An element's sites are numbered in the structure's order.", "The listed frequencies are harmonic, at Γ and transverse, with each degenerate set given once. Stability away from Γ wasn't calculated.", "The values leave out spin–orbit coupling.", "The remaining notes are on the crystal's structure and ground state.", "The gap in r²SCAN is typically 20 to 30% too narrow, by our tests."], "caution": "Some of these results are doubtful; see the notes after them.", "values": {"static_permittivity": null, "electronic_permittivity": 4.19, "ionic_permittivity": null, "refractive_index": 2.05, "principal_refractive_indices": [1.984, 2.061, 2.093], "birefringence": 0.109, "reflectance_below_the_gap": 0.118, "electronic_polarisability_Å3_per_formula_unit": 41.5, "static_permittivity_tensor": null, "electronic_permittivity_tensor": [[4.25, 0, -0.01], [0, 3.94, 0], [-0.01, 0, 4.38]], "born_charges_e": [{"site": "Na1", "mean": 1.25, "tensor": [[1.0, 0, 0.03], [0, 1.33, 0], [-0.07, 0, 1.42]]}, {"site": "Na2", "mean": 1.31, "tensor": [[1.33, 0, -0.14], [0, 1.35, 0], [-0.06, 0, 1.24]]}, {"site": "Mo1", "mean": 5.41, "tensor": [[5.01, 0, -0.81], [0, 5.28, 0], [1.29, 0, 5.92]]}, {"site": "Mo2", "mean": 5.5, "tensor": [[5.8, -0.3, -0.36], [-1.0, 5.04, 0.64], [-1.07, 0.49, 5.67]]}, {"site": "Te1", "mean": 4.96, "tensor": [[4.83, 0, 0.72], [0, 4.32, 0], [-0.38, 0, 5.71]]}, {"site": "Te2", "mean": 3.87, "tensor": [[4.02, 1.45, 0.13], [1.37, 3.39, 0.28], [0.21, -0.59, 4.21]]}, {"site": "O1", "mean": -2.12, "tensor": [[-2.45, -1.04, -0.81], [-1.45, -1.88, -0.37], [-0.68, 0.03, -2.01]]}, {"site": "O2", "mean": -1.92, "tensor": [[-2.35, 1.55, 0.5], [1.67, -2.14, -0.51], [0.24, -0.32, -1.26]]}, {"site": "O3", "mean": -1.77, "tensor": [[-2.34, -0.01, -1.31], [-0.1, -0.89, 0.17], [-1.43, 0.15, -2.08]]}, {"site": "O4", "mean": -1.93, "tensor": [[-1.04, -0.33, 0.37], [0.17, -1.81, 0.43], [0, 1.42, -2.95]]}, {"site": "O5", "mean": -2.3, "tensor": [[-2.75, 2.27, 0.49], [1.45, -2.69, -0.35], [0.78, -0.49, -1.47]]}, {"site": "O6", "mean": -1.43, "tensor": [[-1.4, -0.63, 0.54], [-0.4, -1.55, 0.36], [0.88, 0.73, -1.33]]}, {"site": "O7", "mean": -2.41, "tensor": [[-1.74, 0.43, -0.43], [0.43, -2.22, -1.18], [-0.65, -1.15, -3.27]]}, {"site": "O8", "mean": -1.97, "tensor": [[-1.84, -0.54, 0.97], [-0.46, -1.39, 0.29], [1.33, 0.2, -2.66]]}], "infrared_active_frequencies_cm-1": [15, 59, 74, 75, 88, 95, 108, 110, 113, 126, 130, 138, 140, 144, 152, 154, 160, 170, 189, 194, 195, 200, 206, 215, 218, 225, 230, 234, 239, 250, 250, 263, 280, 284, 287, 302, 302, 317, 331, 352, 362, 366, 371, 383, 391, 396, 416, 447, 458, 480, 481, 494, 501, 558, 595, 637, 663, 669, 680, 704, 747, 751, 771, 855, 883, 887, 911, 944, 945], "permittivity_that_each_adds": null, "other_optical_frequencies_cm-1": [], "highest_polar_longitudinal_frequency_cm-1": 956}, "structure": {"cell": {"a": 10.382, "b": 11.29, "c": 7.301, "beta": 127.9}, "sites": [["Na", "2a", 0, 0, 0], ["Na", "2b", 0, 0.3991, 0.5], ["Mo", "2a", 0, 0.4961, 0], ["Mo", "4c", 0.227, 0.6572, 0.4795], ["Te", "2b", 0, 0.9078, 0.5], ["Te", "4c", 0.2194, 0.7454, 1.0005], ["O", "4c", 0.0274, 0.6504, 0.8388], ["O", "4c", 0.0529, 0.4028, 0.8673], ["O", "4c", 0.0629, 0.1595, 0.3244], ["O", "4c", 0.0977, 0.8863, 0.8427], ["O", "4c", 0.1622, 0.794, 0.5693], ["O", "4c", 0.1871, 0.5541, 0.6126], ["O", "4c", 0.2153, 0.5432, 0.2643], ["O", "4c", 0.2416, 0.7848, 0.2656]], "relaxed_in": "r²SCAN", "starting_structure": "a measured one from the Crystallography Open Database"}, "ground_state": {"method": "r²SCAN", "program": "dft", "energy_above_hull_meV_per_atom": 9, "magnetic_order": "none"}, "notes_on_the_results": {"notes": ["The static permittivity is too unsure to count as a result. A polar vibration, at 15 cm⁻¹, is too near zero to tell whether the crystal would distort, since for such a vibration a real frequency under 27 cm⁻¹ can't be told from an imaginary one. As calculated, the static permittivity would be 10.8 along b, and from 13.6 to 107 in the plane of a and c, with a mean of 43.8. The polar vibrations' mean frequency, weighted by what each adds and taken over inverse squares, is only roughly 16 cm⁻¹.", "The lowest optical vibration's kinetic energy is 80% Na and 11% O, and the highest one's 91% O."], "on_the_method": {"known_error": "In our tests against measurements, in r²SCAN, electronic permittivities under 5, in transition metals' compounds, were typically 10% off (4 crystals)."}}, "run_times": {"this_property": ["r²SCAN DFPT Γ-point phonons, permittivity and Born charges with their ground state (24 atoms, 48 k-points, further k-points of its own for the field's response): 3.7 min on 16 vCPUs (Intel Xeon)."]}}